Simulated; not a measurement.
{"formula": "Sr3EuRhO6", "space_group": "R-3c", "property": "dielectric response", "method": {"name": "r²SCAN finite displacements for the vibrations and the Born charges, by forces and Berry phases, and HSE06 perturbation theory for the electronic permittivity, at 0 K, in its magnetic order", "program": "dft", "known_error": "In our tests of this method on magnetic insulators in which HSE06 gave a value, most of them with a U, the electronic permittivity was typically 5% from the measured one (12 crystals, whose mean errors reached 10%), and the static one typically 7% (15, many measured at room temperature, whose mean errors reached 21%)."}, "notes": ["Perturbation theory here doesn't take r²SCAN with spin, so the electronic permittivity is HSE06's, on the same structure. In our tests HSE06's electronic permittivity was 5% below the measured one in MnO, but 20 and 51% above it in two compounds of Eu.", "The indices and the reflectance, at normal incidence, hold well below the gap and above the vibrations, and the polarisability is by Clausius and Mossotti's relation. A single permittivity is a mean over directions, and the single index and the reflectance follow from the mean electronic permittivity. The principal indices are listed lowest first, and the birefringence is their spread.", "Tensors have x along a and y in the plane of a and b, and a Born tensor is that of the atom at its site's listed position, with a row for each direction of the field.", "The listed frequencies are harmonic, at Γ and transverse, with each degenerate set given once. Stability away from Γ wasn't calculated.", "The remaining notes are on the crystal's structure and ground state.", "r²SCAN puts Eu's filled 4f levels too high, which narrows the gap of a compound of divalent Eu or closes it, and its volume can be 5% too small. It also binds trivalent Eu too weakly, by about 0.6 eV for each Eu atom beyond its usual error, in our test against measurement.", "Beside the open 4f shell of trivalent Ce, Eu or Yb, the gap in r²SCAN usually opens at the 4f levels, and was 4 to 8 times too narrow in our tests on five oxides.", "r²SCAN can choose the wrong magnetic order, or give one to a crystal that really has none."], "caution": "Some of these results are doubtful; see the notes after them.", "structure": {"cell": {"a": 9.801, "c": 11.447}, "sites": [["Sr", "18e", 0.3695, 0, 0.25], ["Eu", "6a", 0, 0, 0.25], ["Rh", "6b", 0, 0, 0], ["O", "36f", 0.0247, 0.1819, 0.392]], "relaxed_in": "r²SCAN", "starting_structure": "a calculated one from the Materials Project"}, "values": {"static_permittivity": 14.5, "electronic_permittivity": 4.28, "ionic_permittivity": 10.2, "refractive_index": 2.07, "principal_refractive_indices": [1.988, 1.988, 2.223], "birefringence": 0.235, "reflectance_below_the_gap": 0.121, "electronic_polarisability_Å3_per_formula_unit": 19.8, "static_permittivity_tensor": [[13.0, 0, 0], [0, 13.0, 0], [0, 0, 17.3]], "electronic_permittivity_tensor": [[3.95, 0, 0], [0, 3.95, 0], [0, 0, 4.94]], "born_charges_e": [{"site": "Sr", "mean": 2.64, "tensor": [[2.64, 0, 0], [0, 2.92, 0.42], [0, 0.29, 2.37]]}, {"site": "Eu", "mean": 4.02, "tensor": [[2.15, 0, 0], [0, 2.15, 0], [0, 0, 7.76]]}, {"site": "Rh", "mean": 0.73, "tensor": [[1.5, 0.05, 0], [-0.05, 1.5, 0], [0, 0, -0.81]]}, {"site": "O", "mean": -2.11, "tensor": [[-1.7, 0.49, -0.11], [0.32, -2.3, 0.33], [-0.19, 0.38, -2.35]]}], "infrared_active_frequencies_cm-1": [117, 122, 131, 137, 155, 164, 184, 220, 253, 303, 329, 367, 385, 399, 432, 461, 513], "permittivity_that_each_adds": [0.0, 0.15, 0.33, 0.47, 0.08, 2.99, 1.04, 2.87, 0.03, 0.11, 0.1, 0.01, 0.78, 0.06, 0.11, 0.72, 0.33], "other_optical_frequencies_cm-1": [89, 113, 116, 118, 144, 153, 163, 187, 194, 203, 213, 218, 255, 292, 296, 359, 376, 377, 440, 445, 491, 503, 505, 519, 565], "highest_polar_longitudinal_frequency_cm-1": 593}, "ground_state": {"method": "r²SCAN", "program": "dft", "energy_above_hull_meV_per_atom": 0, "magnetic_order": "antiferromagnetic"}, "notes_on_the_results": {"notes": ["For one entry of the Born tensor of the site Rh, r²SCAN gives −0.81 e and HSE06 gives 1.31 e. So large a difference is rare in our runs, and either calculation's Born charges may be far off, as may any figure that rests on them.", "Of the 10.2 that the ions add to the mean permittivity, 2.99 comes from the vibration at 164 cm⁻¹ (kinetic energy 57% Sr, 17% Rh, 14% Eu and 12% O), 2.87 from that at 220 cm⁻¹ (37% Eu, 33% Rh and 24% O) and 1.04 from that at 184 cm⁻¹ (70% Sr and 12% Rh). The lowest vibration that adds 0.1 or more is at 122 cm⁻¹ (97% Sr), and adds 0.15. The polar vibrations' mean frequency, weighted by what each adds and taken over inverse squares, is 193 cm⁻¹.", "The lowest optical vibration's kinetic energy is 69% Eu, 21% Sr and 10% O, and the highest one's 100% O.", "Where the gap without exact exchange is narrow or closed, as it is here, HSE06's electronic permittivity can be far off.", "The structure's symmetry forbids piezoelectricity.", "For comparison, the crystal was relaxed again and calculated wholly in PBEsol, with a U of 8.8 eV on Eu. Its volume there is 2.3% smaller. Its gap on the k-mesh is then 1.69 eV. That gives a mean electronic permittivity of 5.09 and a static one of 15.5, with the lowest vibration at 90 cm⁻¹. That relaxation, and any run in PBEsol with phonons or Berry phases, count in this record's times, but not in its values.", "The remaining notes are on the crystal's structure and ground state.", "Its Eu has a moment of about 6 μB, which marks it as trivalent, or nearly so. The real trivalent ion has no moment in its ground state, since its orbital moment, which is left out here, cancels its spin. r²SCAN also puts its one empty majority-spin 4f level at or just above the Fermi level, which closes any real gap or makes it far too narrow."]}, "run_times": {"this_property": ["r²SCAN finite-difference Γ-point phonons with their ground state (22 atoms, 128 k-points, spin-polarised): 26 min on 16 vCPUs (Intel Xeon).", "r²SCAN single point with Berry-phase polarisation, 13 runs (22 atoms, 6×6×6 k-mesh, spin-polarised): 50 s to 4.4 min each on 16 vCPUs, summing to 32 min.", "HSE06 single point (22 atoms, 32 k-points, spin-polarised): 2.2 min on 16 vCPUs (Intel Xeon).", "HSE06 DFPT permittivity and Born charges with their ground state (22 atoms, 32 k-points, further k-points of its own for the field's response, spin-polarised): 15 min on 32 vCPUs (Intel Xeon).", "PBEsol+U single point, 5 runs (22 atoms, spin-polarised): from 16 s (32 k-points) to 62 s (128 k-points) on 4 vCPUs (AMD EPYC), summing to 2.2 min.", "PBEsol+U search for the lowest filling of the orbitals, 2 runs (22 atoms, 3×3×3 k-mesh, spin-polarised, light settings): 30 s to 2.9 min each on 4 vCPUs (AMD EPYC).", "PBEsol+U relaxation (22 atoms, 32 k-points, spin-polarised, 6 steps): 16 s on 16 vCPUs (AMD EPYC).", "PBEsol+U single point with band energies, 3 runs (22 atoms, 128 k-points, spin-polarised): from 31 s (bands at 43 k-points) to 31 s (bands at 37 k-points) on 16 vCPUs (AMD EPYC), summing to 93 s.", "PBEsol+U DFPT Γ-point phonons, permittivity and Born charges with their ground state (22 atoms, 54 k-points, 96-point k-mesh for the field's response in a reduced basis, spin-polarised): 1.8 h on 16 vCPUs (Intel Xeon).", "Together these used 53 vCPU-hours."]}}